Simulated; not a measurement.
{"formula": "LaSc2Si4", "space_group": "Immm", "property": "relaxed structure and formation energy", "method": {"name": "r²SCAN", "program": "dft", "known_error": "On alloys and other crystals with few anions or none in our tests, it missed measured formation enthalpies by 0.05 eV per atom and volumes by 1.5% on average. Its competing phases and elements may have used any of our builds. Put on one zero, their energies agreed within 0.13 meV per atom in nine of ten, but about one magnetic run in fifty ended in another state."}, "notes": ["A learned potential took the relaxation's first steps, and DFT finished it. No distortion of lower symmetry was looked for, except any that an order of spins or orbitals brings, so the crystal may be unstable against one.", "The hull is built from a list of measured and predicted phases of these elements, in the same method. Most of those were relaxed by a learned potential and then loosely by DFT, which in a few left the potential's cell as it was.", "In our tests the cohesive energies of 22 transition metals missed by 0.4 eV per atom on average, and a compound carries its elements' errors in proportion.", "The states at the Fermi level are averaged over about 0.1 eV.", "A label such as Si1 counts that element's sites, in the structure's order.", "The formation energy is relative to double hcp La, hcp Sc (ferromagnetic in r²SCAN, unlike the real metal; the moments lower that metal by about 40 meV per Sc atom) and diamond Si.", "Our list of phases has no other structure of this formula, so none was compared."], "structure": {"cell": {"a": 3.835, "b": 4.221, "c": 16.988}, "sites": [["La", "2a", 0, 0, 0], ["Sc", "4j", 0.5, 0, 0.1833], ["Si", "4i", 0, 0, 0.4286], ["Si", "4j", 0.5, 0, 0.3438]], "relaxed_in": "r²SCAN", "before_relaxation": {"source": "a calculated one from the Alexandria database", "space_group": "Immm", "cell": {"a": 3.836, "b": 4.2, "c": 17.025}, "sites": [["La", "2a", 0, 0, 0], ["Sc", "4j", 0.5, 0, 0.1836], ["Si", "4i", 0, 0, 0.4288], ["Si", "4j", 0.5, 0, 0.3434]]}}, "values": {"formation_energy_eV_per_atom": -0.764, "energy_above_hull_meV_per_atom": 35, "cohesive_energy_eV_per_atom": 5.14, "band_gap_eV": 0.0, "states_at_fermi_level_per_eV_per_atom": 0.41, "unenhanced_sommerfeld_coefficient_mJ_per_K2_per_mol_of_atoms": 0.96, "density_g_per_cm3": 4.12, "volume_Å3_per_atom": 19.64, "magnetic_order": "none", "dimensions_of_bonding": 3, "is_polar": false, "nearest_neighbours_Å": {"Si–Si": 2.4, "Sc–Si": 2.73, "La–Si": 3.1}, "neighbours": {"La": "12 Si (8 at 3.10 and 4 at 3.39 Å), 4 Sc at 3.66 Å and 2 La at 3.83 Å", "Sc": "7 Si (1 at 2.73, 2 at 2.84 and 4 at 2.89 Å), 4 Sc at 3.64 Å and 2 La at 3.66 Å", "Si1": "3 Si (2 at 2.40 and 1 at 2.43 Å), 2 Sc at 2.84 Å and 4 La at 3.10 Å", "Si2": "2 Si at 2.40 Å (106° apart), 5 Sc (1 at 2.73 and 4 at 2.89 Å) and 2 La at 3.39 Å"}, "lowest_mixture_of_other_formulas": [{"formula": "ScSi", "space_group": "Cmcm", "share_of_atoms": 0.571, "formation_energy_eV_per_atom": -0.87, "structure_is_from": "the Materials Project"}, {"formula": "LaSi2", "space_group": "I4_1/amd", "share_of_atoms": 0.429, "formation_energy_eV_per_atom": -0.705, "structure_is_from": "the Materials Project"}], "energy_above_that_mixture_meV_per_atom": 35}, "notes_on_the_results": {"notes": ["The relaxed crystal is itself among the listed phases, one from Alexandria.", "No lower state came from starting with parallel or opposed spins."]}, "run_times": {"relaxation_and_ground_state": ["The learned potential PET-MAD, first guess at the structure, which DFT may not use (7 atoms): 10 s on 4 vCPUs (Intel Xeon).", "r²SCAN single point, 10 runs: from 7 s (7 atoms, 64 k-points, spin-polarised) to 28 s (14 atoms, 144 k-points, spin-polarised, light settings) on 4 vCPUs, summing to 2.4 min.", "r²SCAN single point, 2 runs (14 atoms, 144 k-points, spin-polarised, light settings): 9 to 12 s each on 16 vCPUs.", "r²SCAN relaxation, 2 runs (7 atoms): 15 s (675 k-points, 4 steps) and 28 s (320 k-points, 6 steps) on 4 vCPUs (Intel Xeon).", "r²SCAN single point with band energies (7 atoms, 320 k-points, bands at 282 k-points): 13 s on 4 vCPUs (Intel Xeon 6975P-C).", "Together these used 19 vCPU-minutes."]}}